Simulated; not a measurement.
{"formula": "Hf3TiN4", "space_group": "R-3m", "property": "Bader charges", "method": {"name": "r²SCAN, with Bader's analysis of the density", "program": "our DFT code", "known_error": "In our tests on over 100 crystals, our DFT code's and VASP's mean charges of an element differed by 0.01 e in the median, and by about 0.3 e at most, in perchlorates, where our DFT code's match a calculation with all the electrons."}, "notes": ["Sites are numbered by element in the order of the structure's list, and are given only where an element's atoms differ by 0.05 e or more.", "A Bader charge is not an oxidation state: in a salt it's usually smaller, and in an alloy it also counts how the atoms share the space.", "Our own script averages the atoms' charges, and gives any maximum of the density on a bond between two like atoms of a non-metal or metalloid to those atoms.", "Electrons between the atoms, as in an electride, count as an atom's unless the density has a maximum there.", "The values leave out spin–orbit coupling."], "structure": {"cell": {"a": 3.161, "c": 30.784}, "sites": [["Hf", "3a", 0, 0, 0], ["Hf", "6c", 0, 0, 0.2471], ["Ti", "3b", 0, 0, 0.5], ["N", "6c", 0, 0, 0.1274], ["N", "6c", 0, 0, 0.3764]], "relaxed_in": "r²SCAN", "starting_structure": "a calculated one from the Alexandria database"}, "values": {"mean_charges_e": {"Hf": 2.06, "Ti": 1.75, "N": -1.98}, "charges_of_unlike_sites_e": {"Hf1": 2.02, "Hf2": 2.08, "N1": -1.95, "N2": -2.01}, "mean_basin_volumes_Å3": {"Hf": 10.9, "Ti": 8.4, "N": 11.9}}, "ground_state": {"method": "r²SCAN", "program": "our DFT code", "energy_above_hull_meV_per_atom": 43, "magnetic_order": "none"}, "run_times": {"this_property": ["Our DFT code, r²SCAN single point with Bader charges (8 atoms, 1,024 k-points): 16 s on 4 vCPUs (AMD EPYC)."]}}